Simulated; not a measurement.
{"formula": "CdZn3Te4", "space_group": "P-43m", "property": "point defect", "of": {"defect": "Te vacancy"}, "method": {"name": "r²SCAN+rVV10 supercell at one k-point, searched from several starting structures in PBEsol, corrected for its size, and set against HSE06's band edges", "program": "VASP 6.6.1, with our DFT code for the band edges and the permittivity, and pydefect 0.10.1 for the correction", "known_error": "Seven anion vacancies' levels were 0.6 eV from measured ones on average; formation energies were 0.5 eV off for Schottky and Frenkel pairs, nearly all in halides, and a like calculation of neutral oxygen vacancies was 0.8 eV off."}, "notes": ["Charges from +2 to −4 were calculated, in a supercell of 48 atoms whose images lie 10.7 Å apart. There, at one mean-value k-point, away from Γ, VASP relaxed 20 defect structures with PBEsol, and then, with r²SCAN+rVV10, the best at each charge that the defect held. A relaxation stops, often at its first step in the second functional, once it is predicted to gain under 4 meV more in the first or 8 meV in the second, and that gain is counted. One that runs out of steps may have up to 50 meV left. The size correction (after Kumagai and Oba) uses a static permittivity of 10.5.", "The remaining notes are on the crystal's structure and ground state.", "The gap in r²SCAN+rVV10 is typically 20 to 30% too narrow, by our tests.", "With spin–orbit coupling a gap in r²SCAN+rVV10 is usually too narrow, so it needn't be nearer the real one than the gap without."], "caution": "Some of these results are doubtful; see the notes after them.", "values": {"host_band_gap_eV": 2.04, "stable_charges": [2, 0, -2], "transition_levels": [{"charges": "+2/0", "above_valence_band_eV": 0.73, "below_conduction_band_eV": 1.31}, {"charges": "0/-2", "above_valence_band_eV": 1.53, "below_conduction_band_eV": 0.51}], "formation_energy_with_fermi_level_at_valence_band_top_eV": {"+2": 0.6, "+1": 1.71, "0": 2.07, "-1": 3.71, "-2": 5.12, "-3": 7.7, "-4": 10.18}, "formation_energy_with_fermi_level_in_mid_gap_eV": 2.07, "growth_for_these_energies": {"favours_the_defect": "most", "chemical_potentials_from_elements_at_0_K_eV": {"Te": -1.03}, "in_equilibrium_with": ["the phases into which the crystal would decompose, in its place", "elemental Cd", "solid ZnTe from the Materials Project"]}, "opposite_growth": {"chemical_potentials_from_elements_at_0_K_eV": {"Te": 0.0}, "in_equilibrium_with": ["the phases into which the crystal would decompose, in its place", "elemental Te"], "adds_to_formation_energy_eV": 1.03}, "capture_of_a_carrier": {"charge_before": 1, "captures": "hole", "zero_phonon_line_eV": 1.1, "relaxation_energy_eV": 0.9, "mean_phonon_energy_meV": 9, "huang_rhys_factor": 104.0, "classical_barrier_to_nonradiative_capture_eV": 0.01, "emission_peak_if_radiative_eV": null, "emission_width_at_300_K_eV": null}}, "structure": {"cell": {"a": 6.192}, "sites": [["Cd", "1a", 0, 0, 0], ["Zn", "3c", 0, 0.5, 0.5], ["Te", "4e", 0.2598, 0.2598, 0.2598]], "relaxed_in": "r²SCAN+rVV10", "starting_structure": "an ordered model of a disordered alloy, made by putting other elements into a structure from the Materials Project or the Crystallography Open Database and relaxing it with the learned potential PET-OMat"}, "ground_state": {"method": "r²SCAN+rVV10", "program": "our DFT code", "energy_above_hull_meV_per_atom": 11, "magnetic_order": "none"}, "notes_on_the_results": {"notes": ["Aligned by the mean electrostatic potential, HSE06's valence-band top lies 0.25 eV below r²SCAN+rVV10's, and its conduction-band bottom 0.23 eV above r²SCAN+rVV10's, whose gap is 1.57 eV with the supercell's settings. These values leave out spin–orbit coupling, which narrows the ground state's gap by 0.27 eV. Unless it is said below, a deep level stays put while those edges move, so its depth changes by that edge's shift.", "The level (+2/0) takes more than one electron at once (negative U), and there the charge +1 lies 0.37 eV higher. The level (0/−2) takes more than one electron at once (negative U), and there the charge −1 lies 0.12 eV higher.", "At a charge of +2, its 3 nearest Zn (at first 2.65 Å away) move about 0.65 Å outwards, and its nearest Cd (at first 2.79 Å away) moves about 0.5 Å outwards. At a charge of 0, one Cd atom nearby moves 1.2 Å towards the site, and then has 1 Zn at 2.64 Å and 2 Te at 3.00 Å. At a charge of −2, one Cd atom nearby moves 1.4 Å towards the site, and then has 2 Zn at 2.62 to 3.17 Å and 2 Te at 3.10 Å.", "These energies put the crystal 11 meV per atom above its competing phases of other formulas, which is within the functional's error, so it is taken as level with them, which narrows the chemical potentials' range or fixes them.", "At a charge of +1 the defect can capture a hole from the valence-band top, which frees 1.10 eV. The atoms then move, by 13.7 amu^½ Å in mass-weighted distance, and give 0.90 eV to phonons, so the emission peaks at 0.21 eV. Of that relaxation, 0.07 eV is the correction for the cell's size, mostly for the ions' polarisation beyond it. The motion and its forces are only those within the cell. By the forces that set off that motion, the phonons' mean energy is 9 meV, and so the Huang–Rhys factor is 104. That makes the band 0.21 eV wide at half its height in the cold, and 0.51 eV at 300 K. The two states' parabolas cross 0.01 eV up, which is the classical barrier to capture without light. Any error in HSE06's gap passes into these energies. This capture is at the level (+2/+1), 1.10 eV above the valence-band top and 0.93 eV below the conduction-band bottom. That isn't among the levels above, since the state at a charge of +1 misses being stable by 0.37 eV where it comes nearest. In that state, with one unpaired electron and 45% of the atoms' spin on one Cd, its 3 nearest Zn (at first 2.65 Å away) move about 0.5 Å outwards, and its nearest Cd (at first 2.79 Å away) moves about 0.7 Å inwards. Stiff modes rule the phonons' mean energy, so the Huang–Rhys factor is a lower bound. By these energies so much of what the capture frees goes to phonons that it would hardly give light, so its peak and width are only for information. In our tests in GaN, this method's emission peaks were 0.15 to 0.9 eV too low.", "The size correction reaches 3.0 eV, so the energy at a charge of −3 and −4 is less sure. Only the nearest neighbours are listed, so longer bonds may be left out."]}, "run_times": {"this_property": ["Our DFT code, r²SCAN single point, 2 runs (8 atoms): 6 s (54 k-points) and 10 s (256 k-points) on 4 vCPUs (AMD EPYC).", "Our DFT code, r²SCAN single point with band energies, 3 runs (8 atoms): from 6 s (5×5×5 k-mesh, bands at 4 k-points) to 10 s (54 k-points, bands at 19 k-points) on 4 vCPUs (AMD EPYC), summing to 25 s.", "Our DFT code, HSE06 single point with band energies (8 atoms, 54 k-points, bands at 1 k-point): 18 s on 16 vCPUs (AMD EPYC).", "Our DFT code, r²SCAN DFPT Γ-point phonons, permittivity and Born charges with their ground state (8 atoms, 54 k-points, 6×6×6 k-mesh for the density and further k-points of its own for the field's response): 75 s on 4 vCPUs (AMD EPYC).", "pydefect, finite-size charge corrections, 25 runs: 2 to 4 s each on 4 vCPUs (AMD EPYC), summing to 61 s.", "Its runs, timed or not, include those on the perfect crystal, and any on an element, but not those behind its hull of competing phases."]}}